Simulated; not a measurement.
{"formula": "SrAg2NpBr8", "space_group": "P-1", "property": "orbital make-up of the electronic states", "method": {"name": "r²SCAN+U (U = 1 eV on Np), with Löwdin's projections of the states", "program": "dft", "known_error": "We haven't tested it with a U on an f shell, and without a U another choice of orbitals often changes a share by 10 to 60% of itself, and typically moves a centre by 0.1 eV, or by 0.3 for an early metal's d and 0.7 for a metal's p."}, "notes": ["The DFT code projects the states on free atoms' orbitals, made orthogonal by Löwdin's method, and our own script averages over energy, so counts and shares are approximate.", "A shell's centre is the mean energy of the middle 80% of its filled states, over all its element's atoms, and its marks are the means around their 10% and 90% points. Its count includes its share of the bonds, so a formally empty shell has one too.", "Energies are from the valence-band top, and states are counted down to −12 eV, or −17 for Np 6d and Br 4p. A shell may have gaps between its marks, so its centre is a mean and needn't be a level. Weight in a distant band can pull a mark far out, and the centre too.", "The U lowers the filled states of the shell that it acts on and raises the empty ones, so these figures depend on its size.", "In reality the 5f states of Np are much changed by spin–orbit coupling and by correlation, which are left out, so their figures are only a rough guide.", "The shares of the highest filled and the lowest empty state are means over any states that are degenerate with them. Those within 0.3 eV can differ, since a flatter band nearby can outweigh that state.", "The rest of the states lies in shells that aren't named, such as most elements' outer s, or in no orbital, as between the atoms. Most metals' empty p shells aren't projected on, so their neighbours' counts and shares take in part of that weight.", "The empty d shell of Sr is projected on for the shares, and not for the counts.", "The d shells of Sr and Np are wide enough to take in part of the neighbours' states, so their weight in the filled states can be too high.", "These states are calculated without spin–orbit coupling, which would split Br 4p.", "The remaining notes are on the crystal's structure and ground state.", "The ground state's moments on neptunium are the spins alone, without the orbital moments that spin–orbit coupling brings. The real moments on neptunium, and their order, may be quite different, or they may vanish.", "r²SCAN+U can choose the wrong magnetic order, or give one to a crystal that really has none."], "caution": "The crystal's structure or ground state is in some doubt; see the notes after the results.", "values": {"filled_shells": {"Ag 4d": {"electrons_per_atom": 9.9, "centre_eV": -1.99, "lower_mark_eV": -3.2, "upper_mark_eV": -0.6}, "Np 6d": {"electrons_per_atom": 2.2, "centre_eV": null, "lower_mark_eV": null, "upper_mark_eV": -1.8}, "Np 5f": {"electrons_per_atom": 3.8, "centre_eV": -1.79, "lower_mark_eV": -2.6, "upper_mark_eV": -1.0}, "Br 4p": {"electrons_per_atom": 5.4, "centre_eV": -2.15, "lower_mark_eV": -3.4, "upper_mark_eV": -0.7}}, "shares_within_0.3_eV_of_the_valence_band_top_percent": {"Br 4p": 57, "Ag 4d": 38, "Sr 4d": 1, "Np 5f": 1, "the rest": 3}, "shares_within_0.3_eV_of_the_conduction_band_bottom_percent": {"Np 5f": 82, "Br 4p": 15, "Ag 4d": 1, "the rest": 1}, "shares_of_the_highest_filled_state_percent": {"Br 4p": 62, "Ag 4d": 35, "Np 6d": 1, "the rest": 2}, "shares_of_the_lowest_empty_state_percent": {"Np 5f": 83, "Br 4p": 15, "Sr 4d": 1, "the rest": 1}}, "structure": {"cell": {"a": 6.923, "b": 7.122, "c": 8.938, "alpha": 71.75, "beta": 89.33, "gamma": 78.31}, "sites": [["Ag", "2i", 0.4898, 0.3209, 0.1874], ["Sr", "1a", 0, 0, 0], ["Np", "1b", 0, 0, 0.5], ["Br", "2i", 0.0898, 0.2608, 0.2075], ["Br", "2i", 0.1262, 0.2225, 0.6699], ["Br", "2i", 0.372, 0.7632, 0.5217], ["Br", "2i", 0.4104, 0.7431, 0.0799]], "relaxed_in": "r²SCAN+U (U = 1 eV on Np)", "starting_structure": "a calculated one from the Alexandria database"}, "ground_state": {"method": "r²SCAN+U", "program": "dft", "energy_above_hull_meV_per_atom": 28, "magnetic_order": "antiferromagnetic", "kind_of_order_is_decided_in_this_method": false}, "notes_on_the_results": {"notes": ["Part of Np 6d lies far down, among the s bands, which pull its lower mark down to −14.4 eV, and can pull its centre too, which comes out at −4.49 eV, so neither is given as a value.", "The remaining notes are on the crystal's structure and ground state.", "The magnetic order is undecided, since the lowest states are too close to rank with confidence.", "The electrons with a U may settle in several states, and this is the lowest that a search found in this cell."]}, "run_times": {"this_property": ["r²SCAN+U single point with density of states, 2 runs (24 atoms, 36 k-points, 240-point k-mesh for the density of states, spin-polarised): 89 s to 4.5 min each on 16 vCPUs.", "Of these, the runs added for the analysis of the shells (methods run: r²SCAN+U) used 24 vCPU-minutes.", "Of these, the runs added for the analysis of the band edges (methods run: r²SCAN+U) used 72 vCPU-minutes.", "A calculation may also rest on runs that weren't added for it."]}}